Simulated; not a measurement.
{"material": "amorphous SiO₂/largely crystalline HfO₂ with an oxide layer of 50% Gd and 50% Ho", "family": "dipole layers between amorphous silica and largely crystalline hafnia", "design": {"dopant": "Ho", "codopant": "Gd", "share": 50}, "added_cations_1e14_per_cm2": {"Gd": 3.63, "Ho": 3.63}, "method": "Learned potentials made this structure. NEP89 quenched the two films, and PET-MAD relaxed them, and then, with every mass set to 25 u, melted the middle of the stack at 5000 K, held it at 3200 K for 4.5 ps, cooled it to 1400 K in 9 ps and then to 100 K, and relaxed it. r²SCAN in VASP at 420 eV (PAW, Γ point, dipole correction) then relaxed it for up to 12 steps, towards 0.12 eV/Å. Atoms tagged 0 stayed where the potentials put them, and those tagged 2 moved as one body. A threshold shift is the vacuum step of a blank, which is the same stack with a layer of HfO₂, less this stack's. The learned potential is poor for open 4f shells, so it melted Y in place of Gd, and only the DFT relaxation tells the two apart. There Gd is trivalent, with its 4f electrons held in the core, so their levels are left out of the gap. The learned potential is poor for open 4f shells, so it melted Y in place of Ho, and only the DFT relaxation tells the two apart. There Ho is trivalent, with its 4f electrons held in the core, so their levels are left out of the gap. Our DFT code has no PAW file of Eu, Gd or Yb with 4f in the core, so VASP calculated these cells. The undoped ones are our DFT code's.", "check_against_measurements": "This method missed its check: for six elements, differences between mean shifts were 0.32 V off, where 0.25 was allowed and predicting no change gives 0.44. That supports a large change's direction, and not its size. The other quantities are unchecked. Measured with Gd alone, in other stacks: about −0.35 V from a cap of unknown dose, though +0.11 V without the gate's silicon overlayer (Caraveo-Frescas et al., Applied Physics Letters, 2012). No measured shift was compared for Ho.", "limits": "There is no silicon channel, gate metal or fixed charge, and the layer was put at the interface by hand. The potentials have no explicit long-range electrostatics. PET-MAD's energies favour large dipoles more than r²SCAN's do, so it probably exaggerates differences between layers. The slab's free faces can set its gap. The melt's height is fixed by an assumed volume for each oxide, which the added thickness mostly repeats.", "note": "This is one small glass. Its step scatters from glass to glass by 0.6 to 1.2 V, depending on the layer, so only the mean of many is a prediction. A state's shares are of its weight inside VASP's PAW spheres, and another division would give other shares.", "caution": "Some of these results are doubtful; see the notes after them.", "zero_of_the_shifts": "The blank only adds HfO₂ to HfO₂, which should shift nothing, yet its vacuum step lies 0.26 ± 0.05 V from that of the stack with no layer, for an unknown cause. So the zero of these shifts is unsure by about that much, and those from the blank were mostly more negative than the measured ones.", "threshold_shift_of_all_cells_V": {"mean": -0.358, "standard_error": 0.07, "cells": 127, "mean_from_the_stack_with_no_layer": -0.099}, "r2SCAN": {"vacuum_step_hafnia_less_silica_eV": -0.643, "slab_gap_eV": 4.191, "highest_filled_state_shares": {"O": 0.91, "Si": 0.0, "Hf": 0.06, "Ho": 0.02, "Gd": 0.02}, "lowest_empty_state_shares": {"O": 0.15, "Si": 0.0, "Hf": 0.85, "Ho": 0.0, "Gd": 0.0}, "threshold_shift_V": -0.942, "largest_force_left_eV_per_angstrom": 0.085, "dopants": {"Gd": {"effective_coordination_number": 5.48, "oxygen_bond_angstrom": 2.301, "share_of_its_oxygens_on_Si": 0.29, "share_of_its_oxygens_on_Hf": 0.65}, "Ho": {"effective_coordination_number": 5.03, "oxygen_bond_angstrom": 2.22, "share_of_its_oxygens_on_Si": 0.53, "share_of_its_oxygens_on_Hf": 0.47}}, "Si_O_Si_bridges": 42, "oxygens_on_one_Si": 12, "O_O_bonds": 0}, "structure_from_the_learned_potentials": {"cell_angstrom": [10.5, 10.5, 29.0], "elements": "O O Si O O O O Si O O O Si O O O Si O Si Si O O O O O O O Si O Si Si O O O Si O O Si O Si O Si O O O O Si O O Si O Si O O O O Si O O Si O O Si Si O O Si Si O Si Si O O O Hf O Hf O Hf Hf Hf Hf Hf O O O O O Hf O O O O O O O Hf O Hf O Hf O Hf O O Hf O Hf O Hf O O O Hf O O O O Hf O O O O O Hf O Hf Hf O O O Hf O Hf O O O O Hf O Hf O O O O O Ho O O Ho O O O Gd O O Gd Ho O O Ho O O Gd Gd", "tags": "01110110011110011111010011011001010100000110011000001100011110110000110111122212122222121112121122212221112212111122212212121121121111112222212111111111111111111111", "positions_angstrom": [[8.967, 6.445, 8.225], [10.358, 0.013, 12.95], [2.504, 2.986, 11.664], [5.124, 6.734, 9.76], [9.405, 0.626, 8.111], [7.525, 8.603, 13.005], [9.249, 4.914, 10.416], [9.169, 3.607, 6.356], [5.308, 5.463, 5.397], [4.966, 4.918, 14.222], [8.252, 0.006, 10.459], [7.742, 7.507, 11.905], [6.423, 6.486, 12.111], [7.286, 8.563, 7.988], [1.901, 3.538, 7.638], [0.106, 1.08, 11.779], [9.254, 2.041, 11.644], [2.049, 4.368, 9.021], [9.558, 10.334, 9.496], [3.014, 9.557, 9.884], [4.008, 9.13, 7.477], [3.634, 4.719, 9.161], [6.119, 5.39, 7.829], [0.86, 5.498, 8.898], [3.904, 2.511, 10.986], [6.501, 1.884, 10.753], [3.455, 10.267, 8.473], [9.075, 6.687, 12.402], [3.575, 9.509, 11.432], [6.698, 5.622, 6.278], [3.082, 10.198, 5.315], [0.33, 0.404, 10.316], [2.336, 0.606, 7.649], [7.809, 1.198, 11.507], [7.866, 4.524, 5.93], [8.284, 4.42, 13.126], [9.377, 0.523, 6.484], [7.292, 7.122, 5.922], [1.704, 3.716, 6.035], [3.676, 7.601, 5.182], [1.979, 0.696, 6.054], [2.479, 9.581, 12.551], [8.436, 7.506, 15.519], [3.804, 6.419, 7.362], [4.608, 0.813, 8.996], [3.597, 5.184, 13.393], [7.451, 0.76, 13.009], [8.884, 2.026, 6.031], [8.414, 7.812, 8.899], [9.402, 3.874, 7.941], [4.685, 5.792, 8.553], [0.396, 0.261, 5.906], [1.693, 3.615, 10.408], [0.334, 4.888, 12.7], [2.661, 4.949, 5.472], [9.754, 5.168, 8.846], [0.123, 4.007, 5.673], [1.499, 1.818, 12.234], [0.16, 1.323, 16.805], [3.94, 5.712, 11.893], [7.729, 7.666, 10.331], [7.172, 8.71, 6.354], [9.387, 5.038, 12.059], [4.699, 0.216, 11.632], [8.358, 9.813, 5.985], [4.127, 9.036, 5.861], [3.829, 6.07, 5.779], [2.122, 2.226, 5.478], [4.987, 6.783, 11.354], [4.964, 1.383, 10.514], [5.762, 9.239, 5.688], [9.711, 8.766, 9.117], [9.752, 1.308, 15.426], [9.137, 10.223, 19.527], [2.087, 4.0, 18.332], [3.842, 9.394, 22.284], [0.341, 5.513, 23.763], [2.089, 1.557, 23.387], [2.063, 8.063, 19.712], [7.338, 4.15, 22.294], [5.485, 8.339, 19.602], [2.091, 6.81, 23.392], [9.08, 5.56, 21.812], [7.342, 7.958, 23.818], [9.078, 0.309, 21.8], [0.34, 7.956, 23.814], [3.781, 9.232, 20.208], [0.34, 4.147, 22.289], [7.238, 9.306, 20.133], [3.793, 6.794, 19.489], [6.669, 2.409, 15.018], [5.593, 8.28, 22.003], [0.322, 8.909, 15.25], [2.089, 5.559, 21.808], [10.484, 1.431, 19.985], [7.213, 5.093, 18.237], [7.338, 2.705, 23.816], [7.34, 9.396, 22.284], [9.087, 3.034, 22.0], [0.483, 5.046, 17.566], [9.089, 8.28, 22.0], [0.339, 9.395, 22.285], [7.335, 0.263, 23.758], [0.352, 9.188, 20.142], [7.073, 8.362, 16.796], [0.408, 3.947, 20.223], [9.086, 1.559, 23.386], [5.588, 3.033, 22.002], [1.844, 2.405, 19.869], [5.592, 5.562, 21.81], [1.68, 1.07, 16.291], [3.501, 9.575, 15.462], [9.26, 2.993, 19.59], [7.364, 3.892, 20.074], [3.842, 0.26, 23.757], [2.092, 3.03, 21.997], [0.34, 2.703, 23.809], [0.224, 8.414, 17.237], [5.587, 0.31, 21.798], [3.841, 7.954, 23.814], [7.206, 4.755, 16.253], [2.09, 8.28, 22.0], [5.718, 7.409, 15.614], [5.592, 6.809, 23.396], [5.167, 9.033, 17.776], [5.862, 2.226, 19.77], [5.588, 1.556, 23.387], [9.15, 4.838, 18.415], [3.86, 3.34, 20.198], [0.332, 0.262, 23.756], [3.604, 0.259, 17.284], [7.841, 1.438, 19.406], [3.799, 4.925, 18.792], [0.78, 6.794, 18.796], [8.823, 8.619, 18.045], [10.249, 4.683, 15.695], [7.337, 5.513, 23.774], [9.089, 6.81, 23.396], [3.837, 2.702, 23.816], [3.84, 4.146, 22.291], [2.087, 0.307, 21.804], [5.574, 3.821, 18.329], [3.84, 5.512, 23.766], [6.569, 6.905, 18.509], [2.87, 3.766, 13.04], [0.404, 6.315, 14.376], [2.187, 8.873, 17.836], [10.232, 0.028, 17.71], [8.835, 9.762, 14.346], [4.541, 8.25, 11.731], [2.677, 6.255, 14.206], [3.997, 5.392, 16.923], [8.66, 3.198, 14.951], [5.1, 1.103, 18.493], [4.291, 1.568, 15.886], [3.55, 7.43, 16.067], [1.718, 10.426, 14.352], [1.146, 6.689, 16.416], [10.262, 2.69, 17.647], [5.716, 0.576, 14.475], [7.107, 10.031, 15.735], [2.505, 1.05, 18.742], [6.947, 6.152, 14.413], [5.151, 3.563, 16.004]]}, "structure_after_r2SCAN": {"cell_angstrom": [10.5, 10.5, 29.0], "elements": "O O Si O O O O Si O O O Si O O O Si O Si Si O O O O O O O Si O Si Si O O O Si O O Si O Si O Si O O O O Si O O Si O Si O O O O Si O O Si O O Si Si O O Si Si O Si Si O O O Hf O Hf O Hf Hf Hf Hf Hf O O O O O Hf O O O O O O O Hf O Hf O Hf O Hf O O Hf O Hf O Hf O O O Hf O O O O Hf O O O O O Hf O Hf Hf O O O Hf O Hf O O O O Hf O Hf O O O O O Ho O O Ho O O O Gd O O Gd Ho O O Ho O O Gd Gd", "tags": "01110110011110011111010011011001010100000110011000001100011110110000110111122212122222121112121122212221112212111122212212121121121111112222212111111111111111111111", "positions_angstrom": [[8.967, 6.445, 8.225], [10.164, -0.15, 12.842], [2.365, 2.899, 11.656], [5.038, 6.806, 9.721], [9.405, 0.626, 8.111], [7.345, 8.378, 13.009], [9.177, 4.856, 10.352], [9.169, 3.607, 6.356], [5.308, 5.463, 5.397], [4.767, 4.913, 14.035], [8.177, -0.021, 10.375], [7.615, 7.327, 11.873], [6.279, 6.332, 11.992], [7.286, 8.563, 7.988], [1.901, 3.538, 7.638], [-0.007, 0.998, 11.776], [9.147, 1.969, 11.655], [2.045, 4.358, 9.022], [9.528, 10.318, 9.475], [3.014, 9.529, 9.858], [4.008, 9.13, 7.477], [3.64, 4.698, 9.152], [6.119, 5.39, 7.829], [0.86, 5.498, 8.898], [3.788, 2.41, 11.023], [6.437, 1.886, 10.745], [3.455, 10.267, 8.473], [8.906, 6.479, 12.425], [3.538, 9.48, 11.406], [6.698, 5.622, 6.278], [3.082, 10.198, 5.315], [0.284, 0.396, 10.298], [2.336, 0.606, 7.649], [7.716, 1.124, 11.46], [7.866, 4.524, 5.93], [7.995, 4.195, 12.876], [9.377, 0.523, 6.484], [7.292, 7.122, 5.922], [1.704, 3.716, 6.035], [3.676, 7.601, 5.182], [1.979, 0.696, 6.054], [2.41, 9.635, 12.467], [8.219, 7.408, 15.654], [3.804, 6.419, 7.362], [4.608, 0.813, 8.996], [3.384, 5.193, 13.263], [7.327, 0.57, 12.91], [8.884, 2.026, 6.031], [8.414, 7.812, 8.899], [9.402, 3.874, 7.941], [4.685, 5.792, 8.553], [0.396, 0.261, 5.906], [1.642, 3.558, 10.367], [0.124, 4.638, 12.669], [2.661, 4.949, 5.472], [9.754, 5.168, 8.846], [0.123, 4.007, 5.673], [1.35, 1.764, 12.246], [-0.246, 1.098, 16.602], [3.707, 5.729, 11.754], [7.732, 7.617, 10.327], [7.172, 8.71, 6.354], [9.204, 4.834, 11.989], [4.697, 0.157, 11.62], [8.358, 9.813, 5.985], [4.127, 9.036, 5.861], [3.829, 6.07, 5.779], [2.122, 2.226, 5.478], [4.848, 6.749, 11.309], [4.913, 1.367, 10.522], [5.762, 9.239, 5.688], [9.712, 8.754, 9.111], [9.362, 1.102, 15.22], [8.63, 10.042, 19.285], [1.574, 3.791, 18.05], [3.277, 9.183, 21.982], [-0.225, 5.302, 23.462], [1.524, 1.347, 23.085], [1.479, 7.831, 19.442], [6.772, 3.939, 21.992], [4.947, 8.075, 19.398], [1.525, 6.599, 23.09], [8.515, 5.35, 21.51], [6.777, 7.747, 23.517], [8.512, 0.099, 21.499], [-0.226, 7.745, 23.513], [3.216, 8.94, 19.938], [-0.226, 3.936, 21.987], [6.644, 9.114, 19.871], [3.185, 6.552, 19.045], [6.225, 2.206, 14.638], [5.027, 8.069, 21.701], [0.002, 8.624, 15.007], [1.524, 5.348, 21.507], [9.952, 1.231, 19.71], [6.671, 4.864, 18.012], [6.772, 2.494, 23.514], [6.774, 9.185, 21.982], [8.521, 2.823, 21.698], [-0.056, 4.835, 17.369], [8.524, 8.069, 21.698], [-0.227, 9.184, 21.984], [6.769, 0.052, 23.456], [-0.182, 8.999, 19.888], [6.64, 8.282, 16.708], [-0.136, 3.754, 19.925], [8.52, 1.348, 23.084], [5.023, 2.822, 21.701], [1.296, 2.197, 19.575], [5.026, 5.351, 21.508], [1.28, 0.876, 16.086], [3.095, 9.298, 15.35], [8.714, 2.789, 19.339], [6.811, 3.678, 19.824], [3.276, 0.049, 23.455], [1.526, 2.82, 21.695], [-0.225, 2.492, 23.508], [-0.368, 8.131, 16.992], [5.022, 0.1, 21.497], [3.275, 7.744, 23.512], [6.766, 4.484, 16.061], [1.525, 8.07, 21.698], [5.431, 7.223, 15.537], [5.026, 6.598, 23.095], [4.662, 8.82, 17.581], [5.357, 2.002, 19.51], [5.022, 1.345, 23.085], [8.588, 4.564, 18.16], [3.315, 3.139, 19.926], [-0.234, 0.052, 23.455], [3.165, 0.044, 17.068], [7.313, 1.25, 19.114], [3.296, 4.647, 18.478], [0.081, 6.629, 18.542], [8.301, 8.476, 17.969], [9.716, 4.582, 15.501], [6.771, 5.302, 23.472], [8.523, 6.6, 23.094], [3.271, 2.492, 23.514], [3.275, 3.936, 21.989], [1.522, 0.097, 21.502], [5.078, 3.548, 18.06], [3.274, 5.302, 23.464], [6.052, 6.679, 18.336], [2.72, 3.728, 12.997], [0.176, 6.154, 14.244], [1.609, 8.647, 17.619], [9.753, -0.226, 17.43], [8.575, 9.644, 14.261], [4.469, 8.214, 11.781], [2.408, 6.211, 14.056], [3.546, 5.064, 16.622], [8.262, 2.963, 14.7], [4.631, 0.883, 18.226], [3.902, 1.246, 15.588], [3.176, 7.236, 16.108], [1.443, 10.15, 14.256], [0.797, 6.411, 16.282], [9.84, 2.468, 17.428], [5.392, 0.344, 14.205], [6.739, 9.865, 15.549], [2.041, 0.858, 18.505], [6.752, 6.021, 14.368], [4.696, 3.316, 15.678]]}, "notes_on_the_results": {"known_limit": "Where our DFT code holds a lanthanide's 4f shell in the core, it uses pslibrary's PAW files with an added f projector. That projector was set by agreement with VASP, so a repeat in VASP isn't wholly independent. "}, "run_times": ["melt and quench of 2 cells with the learned potential PET-MAD, 64 runs (164 atoms): 2,110 to 5,670 s each on 4 vCPUs (AMD EPYC, Intel Xeon).", "r²SCAN relaxation in VASP, 128 runs (164 atoms): 1,532 to 10,243 s each on 16 vCPUs (AMD EPYC, Intel Xeon).", "HSE06 single point in VASP, 4 runs (164 atoms): 1,679 to 2,540 s each on 16 vCPUs (AMD EPYC, Intel Xeon)."]}